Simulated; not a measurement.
{"formula": "V3Si", "space_group": "Pm-3n", "property": "vacancy", "of": {"defect": "V vacancy", "charge": 0}, "method": {"name": "r²SCAN supercell, relaxed in a fixed cell", "program": "dft", "known_error": "In 25 pure metals the vacancy's energy was 0.3 eV from the measured one on average and up to 1.1 eV off; no alloy or metallic compound was checked, and of magnetic compounds only two oxides, whose O vacancies were 0.3 and 0.9 eV too high."}, "notes": ["It is in a ferromagnetic supercell of 64 atoms that repeats every 9.4 Å.", "In the compound the chemical potential of V is at most its element's, and wherever it is lower, the vacancy costs less by as much."], "caution": "Some of these results are doubtful; see the notes after them.", "values": {"formation_energy_with_its_atom_put_in_its_element_eV": 2.39, "the_same_with_no_atom_moved_eV": 2.66, "element_as": "bcc V (space group Im-3m)", "change_of_net_moment_muB": null}, "structure": {"cell": {"a": 4.677}, "sites": [["V", "6c", 0.25, 0, 0.5], ["Si", "2a", 0, 0, 0]], "relaxed_in": "r²SCAN", "starting_structure": "a measured one from the Crystallography Open Database"}, "ground_state": {"method": "r²SCAN", "program": "dft", "energy_above_hull_meV_per_atom": 0, "magnetic_order": "ferromagnetic", "kind_of_order_is_decided_in_this_method": false}, "notes_on_the_results": {"notes": ["Relaxing moves the nearest atoms: 2 V by 0.19 Å inwards on average; 4 Si by 0.07 Å outwards on average.", "It changes the crystal's net moment by −8.00 μB. The supercell loses most of its net moment, so a lone defect's effect on the moment may be very different.", "A learned potential (PET-OMat) gave DFT its first guess, and found no other low minimum by pushing the atoms around this vacancy.", "The remaining notes are on the crystal's structure and ground state.", "The magnetic order is undecided, since the lowest states are too close to rank with confidence. DFT often gives a metal weak moments that the real one lacks, so this one's may not be real."]}, "run_times": {"this_property": ["The learned potential PET-OMat, relaxations of a supercell with a vacancy (63 atoms, 1 defect position): 28 s on 16 vCPUs (AMD EPYC).", "r²SCAN relaxation in a fixed cell, 2 runs (3×3×3 k-mesh, spin-polarised): 77 s (64 atoms, 4 steps) and 3.5 min (63 atoms, 5 steps) on 16 vCPUs (AMD EPYC).", "r²SCAN single point, 2 runs (8 atoms, spin-polarised): 5 s (6×6×6 k-mesh) and 15 s (2,048 k-points) on 4 vCPUs (AMD EPYC).", "r²SCAN single point, 4 runs (63 atoms, spin-polarised): from 98 s (3×3×3 k-mesh) to 10 min (256 k-points) on 16 vCPUs (AMD EPYC), summing to 24 min.", "Together these used 7.8 vCPU-hours.", "Its runs, timed or not, include those on the perfect crystal, but not any shared ones behind its element's energy."]}}